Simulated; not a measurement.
{"material": "amorphous Y₀.₈La₀.₂O₁.₅ on 4H-SiC", "family": "amorphous insulators on GaN and silicon carbide", "design": {"channel": "4H-SiC", "host": "Y", "guest": "La", "share": 0.2, "nitrogen": 0}, "what": "one cell of amorphous Y₀.₈La₀.₂O₁.₅", "formula": "La8Y32O60", "method": "Quenched from the melt with the learned potential PET-MAD, which also gave the vibrations, and relaxed with its cell in r²SCAN (our DFT code). The gap with vibrations is from one snapshot, so its difference from the gap at rest is noisy. A gap is at Γ. It passes over one filled level for every 20 anions, and up to as many empty ones that are spread over fewer than ten atoms. The optical permittivity is from r²SCAN in VASP.", "check_against_measurements": {"summary": "Barriers for holes were compared with 18 photoemission values from three groups, mostly of simple oxides on GaN. A change of insulator within one group's values was 0.63 eV off, against 1.03 eV for predicting no change, but among the metal oxides alone it was hardly better than predicting no change. Barriers for electrons failed the same check (1.6 eV off, no better than no change), and oxynitrides, the interface's own dipole and the other properties are unchecked.", "properties": {"barrier for holes": {"bar": "missed, with an error in a change of 0.63 eV, where 0.5 was allowed and predicting no change gives 1.03", "least_change_taken_as_resolved": "0.65 eV"}}, "failed": {"barrier for electrons": "an error in a change of 1.63 eV, against a bar of 0.50 and 1.60 for predicting no change"}}, "known_limit": "Against 12 measured cases on GaN and SiC, ten of this method's conduction edges were within about 0.8 eV, as often high as low. MgO's was about 3 eV too low, and that of an oxide of Al and Ti 1.5 eV too high. So a change in the barrier for electrons between insulators was no better than predicting none.", "caveats": ["By our own rule, a cell is partly crystallised if its cations' strongest Bragg peak is over half a perfect crystal's. Glassy ones have 0.15 to 0.4 of it, and some lie between.", "The hybrid's gaps of these glasses can miss those of real films by about 2 eV either way. Silica's is 9.9 eV against a measured 8.9 (Afanas'ev and Stesmans, 2000), and MgO's barriers on GaN are 2.3 eV for holes and 0.1 for electrons, against a measured 1.2 and 2.8 (Supardan and colleagues, 2019)."], "quench_ps": 13.8, "partly_crystallised": true, "density_g_cm3": 5.103, "optical_permittivity_zz": 3.738, "gap_ev": {"r2scan": 4.01, "hse06": 4.971, "dielectric_dependent_pbe0": 5.856, "dielectric_dependent_pbe0_with_vibrations": 5.576}, "cations": {"La": {"anions_around": 6.5, "median_bond_angstrom": 2.456}, "Y": {"anions_around": 5.906, "median_bond_angstrom": 2.266}}, "largest_force_left_ev_angstrom": 0.029, "structure_from_learned_potential": {"lattice_angstrom": [[11.745, 0.0, 0.0], [0.0, 11.745, 0.0], [0.0, 0.0, 11.745]], "sites_fractional": [["O", 0.5608, 0.9588, 0.4774], ["Y", 0.5744, 0.9924, 0.8119], ["O", 0.7355, 0.4802, 0.2267], ["O", 0.9056, 0.907, 0.8099], ["Y", 0.1237, 0.5367, 0.551], ["Y", 0.0226, 0.789, 0.154], ["O", 0.9963, 0.4339, 0.6386], ["Y", 0.4097, 0.533, 0.3962], ["O", 0.2847, 0.9617, 0.5824], ["O", 0.5174, 0.4074, 0.2964], ["Y", 0.0366, 0.9993, 0.9223], ["O", 0.7105, 0.309, 0.417], ["Y", 0.6721, 0.2873, 0.2349], ["O", 0.5157, 0.4645, 0.529], ["O", 0.2316, 0.1852, 0.6599], ["La", 0.5166, 0.7322, 0.9052], ["Y", 0.8495, 0.0339, 0.6686], ["Y", 0.2184, 0.2559, 0.0334], ["O", 0.0941, 0.1826, 0.1618], ["Y", 0.2036, 0.5505, 0.1701], ["O", 0.8552, 0.8524, 0.0815], ["O", 0.5972, 0.6699, 0.3223], ["Y", 0.9427, 0.2539, 0.0974], ["La", 0.563, 0.5131, 0.1159], ["O", 0.4364, 0.1158, 0.8674], ["O", 0.2904, 0.3965, 0.4333], ["O", 0.4308, 0.6455, 0.7357], ["O", 0.0339, 0.755, 0.9505], ["O", 0.9706, 0.1665, 0.6773], ["Y", 0.8191, 0.771, 0.9113], ["Y", 0.0366, 0.7894, 0.7189], ["O", 0.1601, 0.1352, 0.8877], ["La", 0.1112, 0.0819, 0.5296], ["O", 0.6262, 0.0247, 0.9806], ["O", 0.2108, 0.7402, 0.1658], ["O", 0.1707, 0.897, 0.8138], ["O", 0.3138, 0.3502, 0.9063], ["O", 0.2397, 0.1465, 0.3704], ["O", 0.409, 0.7224, 0.4694], ["Y", 0.3363, 0.7812, 0.6402], ["Y", 0.8824, 0.3053, 0.5156], ["Y", 0.0303, 0.5635, 0.9394], ["La", 0.5851, 0.5141, 0.7039], ["O", 0.1314, 0.9355, 0.0681], ["O", 0.4193, 0.885, 0.7793], ["O", 0.681, 0.0987, 0.7155], ["Y", 0.3933, 0.0293, 0.4469], ["O", 0.1124, 0.5224, 0.3457], ["Y", 0.3186, 0.5184, 0.826], ["Y", 0.8572, 0.5603, 0.6313], ["O", 0.5029, 0.5111, 0.91], ["O", 0.743, 0.3977, 0.6415], ["O", 0.2549, 0.3694, 0.1853], ["O", 0.899, 0.6326, 0.8069], ["O", 0.4956, 0.3338, 0.721], ["O", 0.2291, 0.4384, 0.6823], ["O", 0.0183, 0.5849, 0.1174], ["Y", 0.1272, 0.3164, 0.3214], ["La", 0.09, 0.2942, 0.7642], ["O", 0.1875, 0.6779, 0.6724], ["O", 0.406, 0.8317, 0.043], ["O", 0.8999, 0.7141, 0.2788], ["La", 0.3972, 0.7743, 0.2378], ["O", 0.9849, 0.6808, 0.5602], ["O", 0.6894, 0.6346, 0.5696], ["Y", 0.6946, 0.032, 0.364], ["O", 0.8606, 0.4914, 0.4506], ["La", 0.6238, 0.233, 0.5826], ["Y", 0.3468, 0.3189, 0.5942], ["O", 0.5812, 0.32, 0.067], ["Y", 0.9424, 0.8186, 0.4323], ["O", 0.3346, 0.1529, 0.1347], ["O", 0.4476, 0.2014, 0.4893], ["O", 0.7938, 0.1514, 0.2038], ["Y", 0.7761, 0.0208, 0.0768], ["O", 0.7619, 0.8572, 0.4046], ["O", 0.045, 0.3663, 0.965], ["Y", 0.3919, 0.2626, 0.2942], ["O", 0.797, 0.1162, 0.5051], ["Y", 0.6763, 0.4938, 0.4154], ["O", 0.956, 0.347, 0.2542], ["O", 0.2177, 0.5985, 0.9585], ["O", 0.3847, 0.5826, 0.2123], ["O", 0.051, 0.2554, 0.4736], ["O", 0.9883, 0.923, 0.5855], ["Y", 0.2239, 0.7961, 0.9766], ["Y", 0.4865, 0.2936, 0.904], ["Y", 0.1832, 0.0284, 0.2256], ["Y", 0.9249, 0.5242, 0.2772], ["O", 0.6633, 0.8179, 0.8201], ["La", 0.4806, 0.0306, 0.1113], ["O", 0.9047, 0.1125, 0.9819], ["O", 0.5462, 0.1453, 0.2755], ["O", 0.3536, 0.9562, 0.2775], ["O", 0.6702, 0.6875, 0.0415], ["Y", 0.7295, 0.7626, 0.2109], ["Y", 0.6052, 0.7739, 0.4787], ["O", 0.0551, 0.9138, 0.3141], ["Y", 0.2901, 0.0424, 0.7749], ["O", 0.6474, 0.9293, 0.2049]]}, "structure_after_r2scan": {"lattice_angstrom": [[12.042, -0.209, -0.296], [-0.209, 11.84, 0.03], [-0.296, 0.03, 11.232]], "sites_fractional": [["O", 0.552, 0.9486, 0.4771], ["Y", 0.5804, 0.9932, 0.7911], ["O", 0.7439, 0.4734, 0.2348], ["O", 0.9033, 0.8971, 0.8014], ["Y", 0.1112, 0.5469, 0.5618], ["Y", 0.0112, 0.7786, 0.1472], ["O", 0.0232, 0.4833, 0.7257], ["Y", 0.418, 0.5336, 0.3941], ["O", 0.282, 0.9621, 0.57], ["O", 0.5221, 0.4097, 0.2909], ["Y", 0.0362, 0.0188, 0.9023], ["O", 0.7041, 0.2994, 0.4205], ["Y", 0.6665, 0.2881, 0.223], ["O", 0.5239, 0.4673, 0.5349], ["O", 0.2479, 0.183, 0.661], ["La", 0.5074, 0.7502, 0.9064], ["Y", 0.8601, 0.0245, 0.6596], ["Y", 0.2103, 0.2684, 0.033], ["O", 0.0972, 0.1804, 0.1645], ["Y", 0.1994, 0.5545, 0.1627], ["O", 0.8463, 0.8448, 0.0817], ["O", 0.6019, 0.66, 0.3297], ["Y", 0.9439, 0.2476, 0.098], ["La", 0.5615, 0.5238, 0.1158], ["O", 0.4543, 0.1145, 0.866], ["O", 0.3142, 0.3822, 0.4174], ["O", 0.4309, 0.6539, 0.7297], ["O", 0.0251, 0.7378, 0.9276], ["O", 0.0024, 0.124, 0.7196], ["Y", 0.8062, 0.7675, 0.9004], ["Y", 0.0428, 0.7919, 0.7236], ["O", 0.181, 0.1336, 0.8969], ["La", 0.1169, 0.077, 0.535], ["O", 0.625, 0.992, 0.9738], ["O", 0.201, 0.7437, 0.1739], ["O", 0.171, 0.904, 0.8143], ["O", 0.2874, 0.358, 0.8831], ["O", 0.2356, 0.1463, 0.3719], ["O", 0.4108, 0.7215, 0.4595], ["Y", 0.3382, 0.785, 0.6272], ["Y", 0.8869, 0.2787, 0.4391], ["Y", 0.0112, 0.5466, 0.9224], ["La", 0.5881, 0.5244, 0.7249], ["O", 0.1111, 0.9283, 0.0614], ["O", 0.4205, 0.8932, 0.7686], ["O", 0.6994, 0.0915, 0.6988], ["Y", 0.3952, 0.0367, 0.4429], ["O", 0.116, 0.5187, 0.3582], ["Y", 0.305, 0.534, 0.8172], ["Y", 0.8578, 0.5451, 0.6501], ["O", 0.4765, 0.5218, 0.9198], ["O", 0.7321, 0.408, 0.661], ["O", 0.2468, 0.377, 0.1883], ["O", 0.8439, 0.6017, 0.837], ["O", 0.5011, 0.3387, 0.7346], ["O", 0.2398, 0.4453, 0.6526], ["O", 0.014, 0.5789, 0.1185], ["Y", 0.1441, 0.3204, 0.3386], ["La", 0.1071, 0.2953, 0.7525], ["O", 0.1933, 0.6848, 0.6747], ["O", 0.3893, 0.8427, 0.0377], ["O", 0.8933, 0.7047, 0.2815], ["La", 0.3853, 0.7836, 0.2454], ["O", 0.976, 0.681, 0.5702], ["O", 0.7016, 0.63, 0.5755], ["Y", 0.6848, 0.0305, 0.37], ["O", 0.8757, 0.4706, 0.4658], ["La", 0.6305, 0.2502, 0.6051], ["Y", 0.3588, 0.3202, 0.5961], ["O", 0.5933, 0.3372, 0.0508], ["Y", 0.9348, 0.8161, 0.436], ["O", 0.3761, 0.2066, 0.0928], ["O", 0.4577, 0.2015, 0.4952], ["O", 0.7898, 0.1594, 0.2008], ["Y", 0.7746, 0.0135, 0.078], ["O", 0.7574, 0.8545, 0.4169], ["O", 0.0417, 0.3549, 0.9702], ["Y", 0.3993, 0.2689, 0.2867], ["O", 0.8362, 0.1008, 0.4796], ["Y", 0.6825, 0.4891, 0.4253], ["O", 0.9606, 0.3351, 0.2739], ["O", 0.2062, 0.5991, 0.9593], ["O", 0.3822, 0.5935, 0.2065], ["O", 0.0611, 0.274, 0.5109], ["O", 0.9997, 0.9205, 0.5839], ["Y", 0.209, 0.7954, 0.9765], ["Y", 0.4596, 0.2977, 0.9191], ["Y", 0.1649, 0.0183, 0.2259], ["Y", 0.9281, 0.5209, 0.2807], ["O", 0.6528, 0.8149, 0.7956], ["La", 0.476, 0.0381, 0.0938], ["O", 0.9044, 0.1036, 0.9869], ["O", 0.545, 0.144, 0.2701], ["O", 0.3452, 0.9745, 0.2583], ["O", 0.6542, 0.6943, 0.0438], ["Y", 0.7251, 0.7633, 0.2175], ["Y", 0.6099, 0.7669, 0.4921], ["O", 0.046, 0.9073, 0.3123], ["Y", 0.2986, 0.0424, 0.7802], ["O", 0.6508, 0.9311, 0.2087]]}, "run_times": ["r²SCAN and HSE06 on the channel's crystal in our DFT code (8 atoms): 8 s on 16 vCPUs (Intel Xeon).", "melt, quench and vibrations of the glass with PET-MAD, 6 runs (100 atoms): 1,432 to 2,539 s each on 4 vCPUs (AMD EPYC).", "r²SCAN relaxation of the glass in our DFT code, 6 runs (100 atoms): 116 to 353 s each on 16 vCPUs (AMD EPYC, Intel Xeon).", "levels of the glass in our DFT code, once with HSE06 and twice with dielectric-dependent PBE0, 6 runs (100 atoms): 245 to 661 s each on 16 vCPUs (AMD EPYC, Intel Xeon).", "melt and quench of the insulator on the channel with PET-MAD, 10 runs (270 atoms): 729 to 1,856 s each on 16 vCPUs (AMD EPYC, Intel Xeon).", "r²SCAN relaxation of the stack in our DFT code, 10 runs (366 atoms): 270 to 1,092 s each on 16 vCPUs (Intel Xeon)."]}